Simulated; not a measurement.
{"material": "amorphous SiO₂/largely crystalline HfO₂ with an oxide layer of 50% B and 50% Lu", "family": "dipole layers between amorphous silica and largely crystalline hafnia", "design": {"dopant": "B", "codopant": "Lu", "share": 50}, "added_cations_1e14_per_cm2": {"B": 3.63, "Lu": 3.63}, "method": "Learned potentials made this structure. NEP89 quenched the two films, and PET-MAD relaxed them, and then, with every mass set to 25 u, melted the middle of the stack at 5000 K, held it at 3200 K for 4.5 ps, cooled it to 1400 K in 9 ps and then to 100 K, and relaxed it. r²SCAN at 500 eV (PAW, Γ point, dipole correction) then relaxed it for up to 12 steps, towards 0.12 eV/Å. Atoms tagged 0 stayed where the potentials put them, and those tagged 2 moved as one body. The undoped stacks' and crystalline oxides' values were calculated beforehand in the DFT code, with the same PAW files. A threshold shift is the vacuum step of a blank, which is the same stack with a layer of HfO₂, less this stack's.", "check_against_measurements": "This method missed its check: for six elements, differences between mean shifts were 0.32 V off, where 0.25 was allowed and predicting no change gives 0.44. That supports a large change's direction, and not its size. The other quantities are unchecked. No measured shift was compared for B. No measured shift was compared for Lu.", "limits": "There is no silicon channel, gate metal or fixed charge, and the layer was put at the interface by hand. The potentials have no explicit long-range electrostatics. PET-MAD's energies favour large dipoles more than r²SCAN's do, so it probably exaggerates differences between layers. The slab's free faces can set its gap. The melt's height is fixed by an assumed volume for each oxide, which the added thickness mostly repeats.", "note": "This is one small glass. Its step scatters from glass to glass by 0.6 to 1.2 V, depending on the layer, so only the mean of many is a prediction. A state's shares are as the DFT code divides it among the atoms, and another division would give other shares.", "zero_of_the_shifts": "The blank only adds HfO₂ to HfO₂, which should shift nothing, yet its vacuum step lies 0.26 ± 0.05 V from that of the stack with no layer, for an unknown cause. So the zero of these shifts is unsure by about that much, and those from the blank were mostly more negative than the measured ones. This layer's mean shift is negative from the blank and positive from the stack with no layer, so the calculation doesn't show which way it moves a threshold.", "threshold_shift_of_all_cells_V": {"mean": -0.141, "standard_error": 0.079, "cells": 125, "mean_from_the_stack_with_no_layer": 0.133}, "r2SCAN": {"vacuum_step_hafnia_less_silica_eV": -2.81, "slab_gap_eV": 3.275, "highest_filled_state_shares": {"O": 0.89, "Si": 0.01, "Hf": 0.01, "Lu": 0.07, "B": 0.02}, "lowest_empty_state_shares": {"O": 0.4, "Si": 0.0, "Hf": 0.6, "Lu": 0.0, "B": 0.0}, "threshold_shift_V": 1.239, "largest_force_left_eV_per_angstrom": 0.086, "dopants": {"B": {"effective_coordination_number": 2.95, "oxygen_bond_angstrom": 1.369, "share_of_its_oxygens_on_Si": 0.18, "share_of_its_oxygens_on_Hf": 0.36}, "Lu": {"effective_coordination_number": 4.71, "oxygen_bond_angstrom": 2.159, "share_of_its_oxygens_on_Si": 0.17, "share_of_its_oxygens_on_Hf": 0.61}}, "Si_O_Si_bridges": 47, "oxygens_on_one_Si": 3, "O_O_bonds": 0}, "structure_from_the_learned_potentials": {"cell_angstrom": [10.5, 10.5, 29.0], "elements": "O Si Si O O Si Si O O Si O O O O O O Si Si O O O O O Si O O O O O Si O O Si Si Si O O O O O Si O Si O O Si O Si O O O O O O Si Si Si O Si O Si O O O O O Si Si Si O O O O O O O Hf O O Hf Hf O Hf O Hf O O Hf O O O Hf O O Hf O Hf O O Hf O O O O Hf O O O Hf Hf O O O Hf O Hf O Hf O O O Hf O Hf O Hf O O O Hf O O Hf O O Hf O Hf O O O Hf O O O O O Lu Lu O O O B O O O B Lu B O Lu O O B", "tags": "01110110100100100000110011110000010110001101001101000110001101001101100012212112121121211212222111121122221221122221211121122112121112212211212211111111111111111111", "positions_angstrom": [[3.617, 1.126, 7.435], [10.231, 0.183, 11.753], [6.705, 0.428, 11.169], [7.583, 0.814, 9.863], [2.63, 7.328, 5.608], [6.988, 5.714, 11.675], [3.799, 1.09, 11.117], [6.095, 4.151, 5.845], [7.212, 7.029, 12.639], [1.507, 3.139, 6.231], [9.418, 0.23, 6.062], [2.139, 8.445, 10.044], [2.141, 4.634, 5.992], [0.182, 6.115, 6.054], [6.094, 3.159, 10.256], [10.441, 2.784, 5.898], [6.279, 2.517, 6.035], [1.749, 6.162, 6.384], [7.219, 9.412, 6.913], [8.988, 1.961, 7.985], [0.519, 1.198, 12.683], [8.657, 10.283, 11.98], [2.459, 2.173, 5.334], [8.832, 9.543, 7.014], [6.36, 4.38, 12.494], [4.44, 8.177, 11.186], [8.595, 7.985, 10.763], [2.229, 7.724, 12.538], [9.32, 8.074, 6.618], [2.61, 7.685, 8.703], [4.846, 8.746, 6.375], [6.202, 2.205, 7.634], [6.778, 5.261, 6.835], [7.936, 8.69, 12.119], [9.443, 6.507, 6.99], [10.224, 0.938, 10.291], [5.185, 0.56, 10.498], [1.699, 2.822, 7.826], [9.465, 6.393, 8.621], [7.808, 2.2, 5.583], [0.614, 7.572, 12.342], [5.933, 6.161, 10.55], [3.26, 8.761, 6.151], [0.248, 6.63, 11.039], [5.09, 1.649, 5.318], [9.194, 1.832, 6.36], [2.841, 1.636, 9.926], [2.953, 8.712, 11.452], [9.324, 9.931, 8.513], [8.393, 5.395, 10.905], [3.969, 6.852, 9.017], [2.619, 8.9, 7.629], [6.53, 4.688, 8.335], [0.297, 9.147, 12.017], [5.823, 2.94, 11.828], [3.077, 2.262, 8.462], [6.088, 8.315, 7.281], [6.265, 6.781, 6.791], [9.316, 6.596, 10.258], [3.028, 10.315, 11.8], [3.602, 1.123, 5.804], [4.261, 2.408, 12.05], [8.343, 5.433, 6.491], [1.749, 6.509, 7.991], [6.527, 9.413, 11.77], [10.31, 6.945, 13.606], [5.746, 3.326, 8.712], [9.04, 0.857, 9.198], [5.145, 7.419, 9.964], [5.972, 8.356, 8.914], [3.092, 10.142, 5.301], [4.138, 3.494, 8.562], [7.486, 9.678, 19.934], [0.266, 7.858, 21.675], [0.314, 9.61, 23.63], [9.836, 2.877, 19.174], [1.68, 9.608, 22.155], [6.131, 6.061, 16.418], [5.18, 8.2, 18.75], [6.929, 2.601, 22.174], [8.966, 7.872, 19.557], [5.518, 0.856, 21.685], [6.138, 2.412, 18.313], [4.505, 2.857, 19.436], [9.521, 4.352, 23.266], [2.975, 10.328, 14.742], [8.373, 9.606, 23.696], [8.614, 4.381, 19.733], [7.339, 4.374, 18.156], [8.04, 4.351, 21.887], [5.669, 3.012, 16.601], [6.929, 6.102, 22.173], [3.116, 9.606, 23.69], [8.375, 6.105, 23.695], [1.68, 2.607, 22.153], [9.72, 0.008, 14.723], [3.495, 7.671, 19.715], [8.499, 5.888, 14.884], [7.373, 6.156, 20.094], [6.932, 9.603, 22.169], [2.327, 0.901, 18.173], [9.794, 5.92, 19.236], [5.559, 2.601, 23.646], [5.514, 4.351, 21.687], [1.679, 6.108, 22.155], [2.795, 7.858, 21.871], [10.046, 9.594, 19.951], [8.044, 7.853, 21.882], [9.519, 7.854, 23.265], [3.112, 4.372, 19.658], [4.466, 5.791, 19.183], [5.515, 7.847, 21.687], [8.374, 2.601, 23.699], [9.521, 0.855, 23.264], [5.56, 6.1, 23.646], [1.085, 9.53, 18.326], [0.264, 4.357, 21.674], [3.553, 0.993, 19.715], [1.341, 9.689, 16.307], [8.347, 2.62, 15.658], [0.316, 2.607, 23.631], [0.995, 2.44, 18.076], [2.267, 7.83, 18.231], [4.262, 4.355, 23.268], [5.559, 9.604, 23.637], [9.116, 1.092, 16.378], [2.12, 6.105, 20.13], [2.798, 0.856, 21.869], [7.422, 2.532, 20.102], [4.262, 7.854, 23.268], [4.843, 7.48, 14.325], [5.533, 8.856, 16.111], [8.841, 0.758, 19.736], [2.794, 4.36, 21.872], [0.315, 6.105, 23.632], [6.439, 9.544, 17.769], [0.268, 0.861, 21.674], [4.264, 0.854, 23.266], [2.063, 2.552, 20.079], [1.915, 4.275, 18.055], [8.046, 0.854, 21.879], [6.223, 6.351, 18.33], [3.117, 2.607, 23.682], [3.117, 6.108, 23.687], [7.971, 9.793, 16.008], [0.512, 2.126, 16.172], [5.148, 0.509, 18.546], [7.194, 4.281, 15.831], [1.234, 0.888, 14.547], [7.609, 7.856, 18.032], [10.203, 8.109, 17.98], [6.746, 1.676, 12.27], [4.485, 8.192, 15.378], [10.201, 0.674, 18.123], [7.652, 0.927, 17.975], [0.192, 6.003, 15.777], [2.548, 9.429, 15.642], [0.828, 6.278, 17.679], [9.844, 6.254, 14.76], [2.589, 9.611, 20.036], [6.839, 7.392, 14.821], [3.214, 8.265, 15.893], [8.213, 8.803, 13.851], [8.646, 9.68, 14.799]]}, "structure_after_r2SCAN": {"cell_angstrom": [10.5, 10.5, 29.0], "elements": "O Si Si O O Si Si O O Si O O O O O O Si Si O O O O O Si O O O O O Si O O Si Si Si O O O O O Si O Si O O Si O Si O O O O O O Si Si Si O Si O Si O O O O O Si Si Si O O O O O O O Hf O O Hf Hf O Hf O Hf O O Hf O O O Hf O O Hf O Hf O O Hf O O O O Hf O O O Hf Hf O O O Hf O Hf O Hf O O O Hf O Hf O Hf O O O Hf O O Hf O O Hf O Hf O O O Hf O O O O O Lu Lu O O O B O O O B Lu B O Lu O O B", "tags": "01110110100100100000110011110000010110001101001101000110001101001101100012212112121121211212222111121122221221122221211121122112121112212211212211111111111111111111", "positions_angstrom": [[3.617, 1.126, 7.435], [10.282, 0.191, 11.713], [6.782, 0.441, 11.211], [7.619, 0.857, 9.892], [2.63, 7.328, 5.608], [7.035, 5.724, 11.656], [3.844, 1.104, 11.125], [6.095, 4.151, 5.845], [7.291, 7.03, 12.602], [1.507, 3.139, 6.231], [9.418, 0.23, 6.062], [2.174, 8.471, 10.048], [2.141, 4.634, 5.992], [0.182, 6.115, 6.054], [6.115, 3.194, 10.266], [10.441, 2.784, 5.898], [6.279, 2.517, 6.035], [1.749, 6.162, 6.384], [7.219, 9.412, 6.913], [8.988, 1.961, 7.985], [0.61, 1.21, 12.607], [8.703, 10.316, 11.972], [2.459, 2.173, 5.334], [8.832, 9.543, 7.014], [6.442, 4.364, 12.546], [4.493, 8.2, 11.176], [8.654, 7.999, 10.742], [2.293, 7.751, 12.529], [9.32, 8.074, 6.618], [2.61, 7.685, 8.703], [4.846, 8.746, 6.375], [6.202, 2.205, 7.634], [6.778, 5.261, 6.835], [8.009, 8.693, 12.099], [9.443, 6.507, 6.99], [10.269, 0.933, 10.256], [5.251, 0.589, 10.559], [1.699, 2.822, 7.826], [9.465, 6.393, 8.621], [7.808, 2.2, 5.583], [0.686, 7.567, 12.3], [5.929, 6.14, 10.572], [3.26, 8.761, 6.151], [0.305, 6.642, 10.994], [5.09, 1.649, 5.318], [9.194, 1.832, 6.36], [2.888, 1.633, 9.936], [3.01, 8.733, 11.436], [9.324, 9.931, 8.513], [8.43, 5.397, 10.89], [3.969, 6.852, 9.017], [2.619, 8.9, 7.629], [6.53, 4.688, 8.335], [0.329, 9.148, 12.031], [5.851, 2.941, 11.817], [3.077, 2.262, 8.462], [6.088, 8.315, 7.281], [6.265, 6.781, 6.791], [9.36, 6.599, 10.239], [3.07, 10.333, 11.82], [3.602, 1.123, 5.804], [4.298, 2.427, 12.073], [8.343, 5.433, 6.491], [1.749, 6.509, 7.991], [6.591, 9.429, 11.815], [10.447, 6.883, 13.565], [5.746, 3.326, 8.712], [9.06, 0.863, 9.187], [5.158, 7.406, 9.952], [5.972, 8.356, 8.914], [3.092, 10.142, 5.301], [4.138, 3.494, 8.562], [7.78, 9.397, 19.772], [0.634, 7.586, 21.524], [0.682, 9.337, 23.479], [10.128, 2.628, 19.013], [2.048, 9.335, 22.004], [6.513, 5.655, 16.241], [5.488, 7.924, 18.612], [7.297, 2.328, 22.023], [9.257, 7.583, 19.352], [5.886, 0.583, 21.534], [6.431, 2.241, 18.03], [4.811, 2.603, 19.225], [9.889, 4.079, 23.115], [3.279, 10.353, 14.692], [8.741, 9.333, 23.545], [8.873, 4.099, 19.593], [7.442, 4.089, 18.21], [8.408, 4.078, 21.736], [5.8, 2.784, 16.345], [7.297, 5.829, 22.022], [3.484, 9.333, 23.539], [8.743, 5.832, 23.544], [2.048, 2.334, 22.002], [9.875, -0.024, 14.608], [3.775, 7.409, 19.5], [8.673, 5.563, 14.566], [7.712, 5.941, 19.949], [7.3, 9.33, 22.018], [2.617, 0.646, 18.013], [10.072, 5.621, 19.017], [5.927, 2.328, 23.495], [5.882, 4.078, 21.536], [2.047, 5.835, 22.004], [3.163, 7.586, 21.72], [10.332, 9.31, 19.767], [8.412, 7.58, 21.731], [9.887, 7.581, 23.114], [3.422, 4.115, 19.478], [4.75, 5.528, 18.961], [5.883, 7.574, 21.536], [8.742, 2.328, 23.548], [9.889, 0.582, 23.113], [5.928, 5.827, 23.495], [1.356, 9.274, 18.131], [0.632, 4.084, 21.523], [3.869, 0.734, 19.524], [1.581, 9.54, 16.117], [8.472, 2.612, 15.848], [0.684, 2.334, 23.48], [1.298, 2.198, 17.948], [2.548, 7.562, 18.019], [4.63, 4.082, 23.117], [5.926, 9.331, 23.486], [9.348, 1.016, 16.302], [2.442, 5.839, 19.98], [3.166, 0.583, 21.718], [7.763, 2.233, 19.988], [4.63, 7.582, 23.117], [5.129, 7.158, 14.33], [5.822, 8.638, 16.017], [9.123, 0.507, 19.583], [3.161, 4.087, 21.721], [0.683, 5.832, 23.481], [6.735, 9.305, 17.68], [0.636, 0.588, 21.523], [4.632, 0.581, 23.115], [2.381, 2.298, 19.924], [2.212, 4.026, 17.888], [8.414, 0.581, 21.728], [6.545, 6.031, 18.152], [3.485, 2.334, 23.531], [3.485, 5.836, 23.536], [8.241, 9.656, 15.966], [0.728, 1.986, 16.057], [5.441, 0.263, 18.38], [7.125, 3.944, 15.106], [1.442, 0.775, 14.406], [7.9, 7.568, 17.828], [10.498, 7.831, 17.782], [6.802, 1.716, 12.312], [4.766, 7.995, 15.287], [10.483, 0.434, 17.968], [7.926, 0.719, 17.872], [0.326, 5.68, 15.592], [2.839, 9.376, 15.496], [1.088, 5.987, 17.453], [9.999, 5.996, 14.572], [2.874, 9.341, 19.865], [7.147, 7.199, 14.805], [3.487, 8.203, 15.708], [8.395, 8.724, 13.792], [8.85, 9.594, 14.73]]}, "run_times": ["melt and quench of 2 cells with the learned potential PET-MAD, 64 runs (164 atoms): 3,859 to 5,714 s each on 4 vCPUs (AMD EPYC, Intel Xeon).", "r²SCAN relaxation, 127 runs (164 atoms): 118 to 786 s each on 16 vCPUs (AMD EPYC, Intel Xeon).", "HSE06 single point, 4 runs (164 atoms): 453 to 815 s each on 16 vCPUs (AMD EPYC, Intel Xeon)."]}